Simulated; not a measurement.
{"formula": "Y4GeTeS2", "space_group": "P2/m", "property": "optical response and colour of a metal", "method": {"name": "r²SCAN", "program": "dft", "known_error": "In our tests on 21 metals, its reflectance near 633 nm missed the measured one by 4 percentage points in the median, but by 19 to 28 in copper, TiN and AuAl₂, and in an earlier test by 38 in VN."}, "notes": ["The spectrum is that of independent particles, without local fields or spin–orbit coupling. The free electrons' damping isn't calculated, but taken as 0.1 eV. The transitions between bands are smeared by 0.1 eV, and their lifetimes, which would smooth peaks and dips, are left out.", "A reflectance is a flat surface's at normal incidence, and the colour is that of its mirror reflection in daylight. They and ε are means over polarisations. The film is free-standing and has that mean ε, and the sunlight is AM1.5G. The sphere is far smaller than the wavelength, and a value for a range is a mean over photon energy.", "The lowest plasmon is taken as the first energy at which ε₁ rises through zero with an ε₂ under 2, or under 5 if that zero is sharp. The strongest peak of energy loss can lie far higher. Over 8 eV ε₁ often grazes zero, so the plasmon can be many eV wide, and another zero could have counted. Its energy hasn't been tested against measurement."], "values": {"unscreened_plasma_energy_of_free_electrons_eV": 3.66, "least_unscreened_plasma_energy_over_polarisations_eV": 3.03, "polarisation_of_plasmon_and_onset": "in the direction in which the crystal conducts best", "lowest_plasmon_eV": 16.89, "interband_onset_eV": null, "reflectance_percent": {"450 nm": 29, "550 nm": 31, "633 nm": 33, "650 nm": 33}, "permittivity_at_633_nm": {"ε1": 3.2, "ε2": 8.0}, "interband_ε2": {"0.5 eV": 13, "0.75 eV": 5.8, "1 eV": 8.8, "1.25 eV": 8.7, "1.5 eV": 7.1, "2 eV": 7.9, "3 eV": 6.6, "5 eV": 7.1}, "colour_CIELAB": {"L*": 63, "a*": 2, "b*": 3, "C*": 3}, "sunlight_absorbed_by_an_opaque_piece_percent": 59, "daylight_through_a_10_nm_film_percent": 50, "width_of_hyperbolic_range_eV": 0.0, "absorption_of_a_small_sphere_in_water_um2_per_um3": {"400 to 700 nm": 19, "700 to 1350 nm": 14}, "mean_interband_ε2_from_800_to_2500_nm": 7.9}, "structure": {"cell": {"a": 7.039, "b": 4.083, "c": 7.179, "beta": 109.34}, "sites": [["Y", "2m", 0.2704, 0, 0.7778], ["Y", "2n", 0.2553, 0.5, 0.2352], ["Ge", "1a", 0, 0, 0], ["Te", "1f", 0, 0.5, 0.5], ["S", "1e", 0.5, 0.5, 0], ["S", "1g", 0.5, 0, 0.5]], "relaxed_in": "r²SCAN", "starting_structure": "a calculated one from the Alexandria database"}, "ground_state": {"method": "r²SCAN", "program": "dft", "energy_above_hull_meV_per_atom": 58, "magnetic_order": "none"}, "notes_on_the_results": {"notes": ["The free electrons' plasma energy is 3.66 eV (4.1 at 7° from a, 3.7 along b and 3.0 nearly perpendicular to the ab plane). The plasmon is given for light polarised in the direction in which the crystal conducts best. That polarisation's ε₁ first rises through zero at 1.50 eV, but with an ε₂ of 5.0 that is too damped to count as a plasmon. With such a loss a zero counts only if its width is under a fifth of its energy, and this one's width is 0.55 eV. The lowest zero that is sharp, or has little loss, is the plasmon at 16.89 eV.", "Up to 8 eV, the mean ε₂ of the transitions between bands has local peaks of 9.5 at 1.1 eV and 8.0 at 5.7 eV. For light polarised in the direction in which the crystal conducts best, the ε₂ of the transitions between bands is already over 1 at 0.3 eV, the lowest energy that is looked at, so no onset is given. A clear window, in which it stays under 1 just above the plasmon, is looked for only where the plasmon lies under 5 eV.", "At 633 nm, depending on the polarisation, the reflectance runs from 30 to 39%, a contrast of 9 points.", "Between 0.5 and 5 eV, a small sphere of it in water absorbs with its most prominent peak at 1.37 eV, where its cross-section for each volume is 18 μm² per μm³ and ε is −2.3 + 5.7i for the polarisation that absorbs most. By 5 eV that cross-section has risen further, to 33. The sphere's plasmon needs ε₁ near −3.5 and a small ε₂.", "From 0.80 eV to 1.53 eV, ε₁ is negative for one polarisation and positive for another, and that is the widest of several such stretches. But to count as hyperbolic it has to be larger in size than ε₂ in both, and no such range is 0.05 eV wide. Within that stretch it comes nearest at 1.04 eV, where ε is −9.1 + 8.1i along b and 8.4 + 12i at 35° from c."]}, "run_times": {"this_property": ["r²SCAN single point with independent-particle optics (8 atoms, 324 k-points, 119 bands, k·p interpolation between the k-points): 87 s on 4 vCPUs (AMD EPYC)."]}}